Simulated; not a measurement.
{"formula": "Cs2Ce2HfSe6", "space_group": "C2/m", "property": "orbital make-up of the electronic states", "method": {"name": "r²SCAN+rVV10, with Löwdin's projections of the states", "program": "our DFT code", "known_error": "In our tests on 61 crystals, our DFT code and VASP agreed within 0.05 eV on a centre and 1 point on a share nine times in ten, but another choice of orbitals often changes a share by 10 to 60% of itself, and typically moves a centre by 0.1 eV, or by 0.3 for an early metal's d and 0.7 for a metal's p."}, "notes": ["Our DFT code projects the states on free atoms' orbitals, made orthogonal by Löwdin's method, and our own script averages over energy, so counts and shares are approximate.", "A shell's centre is the mean energy of the middle 80% of its filled states, over all its element's atoms, and its marks are the means around their 10% and 90% points. Its count includes its share of the bonds, so a formally empty shell has one too.", "Energies are from the valence-band top, and states are counted down to −12 eV, or −17 for Cs 5p, Ce 5d, Hf 5d and Se 4p. A shell may have gaps between its marks, so its centre is a mean and needn't be a level. Weight in a distant band can pull a mark far out, and the centre too.", "The shares of the highest filled and the lowest empty state are means over any states that are degenerate with them. Those within 0.3 eV can differ, since a flatter band nearby can outweigh that state.", "The rest of the states lies in shells that aren't named, such as most elements' outer s, or in no orbital, as between the atoms. Most metals' empty p shells aren't projected on, so their neighbours' counts and shares take in part of that weight.", "The empty d shell of Cs isn't projected on, so the other atoms' shares take in part of that weight.", "The d shell of Ce is wide enough to take in part of the neighbours' states, so its weight in the filled states can be too high.", "The remaining notes are on the crystal's structure and ground state.", "r²SCAN leaves the 4f electron of trivalent Ce at the Fermi level, which can make an insulator a metal. A partly filled 4f shell has several states in r²SCAN, and a calculation can end in one that is up to 0.1 eV per atom above the lowest.", "Beside the open 4f shell of trivalent Ce, Eu or Yb, the gap in r²SCAN+rVV10 usually opens at the 4f levels, and was 4 to 8 times too narrow in our tests on five oxides.", "r²SCAN+rVV10 can choose the wrong magnetic order, or give one to a crystal that really has none."], "caution": "The crystal's structure or ground state is in some doubt; see the notes after the results.", "structure": {"cell": {"a": 7.307, "b": 12.523, "c": 8.801, "beta": 106.82}, "sites": [["Cs", "4g", 0, 0.1732, 0], ["Ce", "4h", 0, 0.3334, 0.5], ["Hf", "2c", 0, 0, 0.5], ["Se", "4i", 0.2395, 0, 0.3167], ["Se", "8j", 0.2181, 0.1524, 0.6847]], "relaxed_in": "r²SCAN+rVV10", "starting_structure": "a calculated one from the Alexandria database"}, "values": {"filled_shells": {"Cs 5p": {"electrons_per_atom": 6.0, "centre_eV": -9.47, "lower_mark_eV": -9.8, "upper_mark_eV": -9.3}, "Ce 5d": {"electrons_per_atom": 1.7, "centre_eV": null, "lower_mark_eV": null, "upper_mark_eV": -2.2}, "Ce 4f": {"electrons_per_atom": 1.2, "centre_eV": -0.22, "lower_mark_eV": -2.0, "upper_mark_eV": 0.0}, "Hf 5d": {"electrons_per_atom": 2.5, "centre_eV": null, "lower_mark_eV": null, "upper_mark_eV": -2.9}, "Se 4p": {"electrons_per_atom": 4.7, "centre_eV": -2.85, "lower_mark_eV": -4.1, "upper_mark_eV": -1.8}}, "shares_within_0.3_eV_of_the_valence_band_top_percent": {"Ce 4f": 99}, "shares_within_0.3_eV_of_the_conduction_band_bottom_percent": {"Ce 4f": 61, "Hf 5d": 18, "Ce 5d": 12, "Se 4p": 5, "the rest": 5}, "shares_of_the_highest_filled_state_percent": {"Ce 4f": 99}, "shares_of_the_lowest_empty_state_percent": {"Ce 5d": 35, "Hf 5d": 31, "Se 4p": 10, "Ce 4f": 8, "the rest": 15}}, "ground_state": {"method": "r²SCAN+rVV10", "program": "our DFT code", "energy_above_hull_meV_per_atom": 23, "magnetic_order": "antiferromagnetic", "kind_of_order_is_decided_in_this_method": false}, "notes_on_the_results": {"notes": ["Part of Ce 5d lies far down, among the s bands, which pull its lower mark down to −12.2 eV, and can pull its centre too, which comes out at −3.98 eV, so neither is given as a value.", "Part of Hf 5d lies far down, among the s bands, which pull its lower mark down to −10.5 eV, and can pull its centre too, which comes out at −3.93 eV, so neither is given as a value.", "The highest energy at which Cs 5p holds most of the states is −9.23 eV, and the next band begins 4.40 eV above that.", "These states are calculated without spin–orbit coupling, which would split Ce 4f, Cs 5p, Hf 5d and Se 4p.", "The remaining notes are on the crystal's structure and ground state.", "The magnetic order is undecided, since the lowest states are too close to rank with confidence.", "The gap depends on the order: in r²SCAN+rVV10 and on the same k-points, another state, with a net moment of 2.0 μB per formula unit, has a gap that is 0.10 eV narrower."]}, "run_times": {"this_property": ["Our DFT code, r²SCAN+rVV10 single point with density of states (11 atoms, 100 k-points, 567-point k-mesh for the density of states, spin-polarised): 7.9 min on 16 vCPUs (Intel Xeon)."]}}